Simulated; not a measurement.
{"formula": "Ni2Rh4Sn2B", "space_group": "I4/mmm", "property": "magnetic moments under pressure", "method": {"name": "r²SCAN, from cells of slightly less and more volume with the shape and atoms relaxed, at 0 K", "program": "dft", "known_error": "In our tests of r²SCAN on three strongly magnetic metals, the net moment's fall with pressure was within 12% of the measured one in two of them, but three times too small in YFe₂, and in 29 crystals whose d ln m/d ln V was 1 or more, another meta-GGA found no magnetic order in half, and typically differed by a factor of two in the rest."}, "notes": ["The values leave out spin–orbit coupling."], "caution": "The crystal's structure or ground state is in some doubt; see the notes after the results.", "values": {"log_moment_slope_with_log_volume": 1.73, "hydrostatic_bulk_modulus_GPa": 208}, "structure": {"cell": {"a": 5.669, "c": 7.611}, "sites": [["Ni", "4e", 0, 0, 0.2592], ["Rh", "8h", 0.2547, 0.2547, 0], ["Sn", "4d", 0, 0.5, 0.25], ["B", "2a", 0, 0, 0]], "relaxed_in": "r²SCAN", "starting_structure": "a calculated one from the Alexandria database"}, "ground_state": {"method": "r²SCAN", "program": "dft", "energy_above_hull_meV_per_atom": 9, "magnetic_order": "ferromagnetic", "kind_of_order_is_decided_in_this_method": false}, "notes_on_the_results": {"notes": ["With 2% less and more volume (steps of 0.02 in ln V), and the shape and atoms relaxed, in the same magnetic order, the pressure changes by +4.36 and −3.94 GPa, which is a bulk modulus of 208 GPa. Each 1% of volume changes a by 0.33% and c by 0.35%.", "The integral of the spin density's size, which is 0.15 μB per atom, changes by −3.44% when squeezed and by +3.47% when stretched, so d ln m/d ln V is 1.73. The net moment changes by −0.025 and +0.024 μB per formula unit.", "The remaining notes are on the crystal's structure and ground state.", "The magnetic order is undecided, since the lowest states are too close to rank with confidence. DFT often gives a metal weak moments that the real one lacks, so this one's may not be real."]}, "run_times": {"this_property": ["r²SCAN relaxation in a fixed cell, 5 runs (9 atoms, 9×9×9 k-mesh, spin-polarised): from 13 s (1 step) to 21 s (4 steps) on 16 vCPUs (AMD EPYC), summing to 81 s."]}}